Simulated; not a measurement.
{"formula": "SrAg4Sb2", "space_group": "R-3m", "property": "vacancy", "of": {"defect": "Sr vacancy", "charge": 0}, "method": {"name": "r²SCAN supercell, relaxed in a fixed cell", "program": "dft", "known_error": "In 25 pure metals the vacancy's energy was 0.3 eV from the measured one on average and up to 1.1 eV off; no alloy or metallic compound was checked, and of magnetic compounds only two oxides, whose O vacancies were 0.3 and 0.9 eV too high."}, "notes": ["It is in a supercell of 56 atoms that repeats every 9.5 Å.", "In the compound the chemical potential of Sr is at most its element's, and wherever it is lower, the vacancy costs less by as much.", "The values leave out spin–orbit coupling."], "structure": {"cell": {"a": 4.747, "c": 25.348}, "sites": [["Sr", "3a", 0, 0, 0], ["Ag", "6c", 0, 0, 0.1431], ["Ag", "6c", 0, 0, 0.4359], ["Sb", "6c", 0, 0, 0.2548]], "relaxed_in": "r²SCAN", "starting_structure": "a measured one from the Crystallography Open Database"}, "values": {"formation_energy_with_its_atom_put_in_its_element_eV": 3.13, "the_same_with_no_atom_moved_eV": 3.21, "element_as": "fcc Sr (space group Fm-3m, ferromagnetic in r²SCAN, unlike the real metal; the moments lower that metal by about 8 meV per Sr atom)", "change_of_net_moment_muB": 0.0}, "ground_state": {"method": "r²SCAN", "program": "dft", "energy_above_hull_meV_per_atom": 14, "magnetic_order": "none"}, "notes_on_the_results": {"notes": ["Relaxing moves the nearest atoms: 6 Sb by 0.02 Å inwards; 8 Ag by between 0.12 Å inwards and 0.01 Å outwards.", "A learned potential (PET-OMat) gave DFT its first guess, and found no other low minimum by pushing the atoms around this vacancy."]}, "run_times": {"this_property": ["The learned potential PET-OMat, relaxations of a supercell with a vacancy (55 atoms, 1 defect position): 46 s on 16 vCPUs (AMD EPYC).", "r²SCAN relaxation in a fixed cell, 2 runs (16 k-points): 27 s (55 atoms, 4 steps) and 30 s (56 atoms, 5 steps) on 16 vCPUs (AMD EPYC).", "r²SCAN single point, 4 runs (55 atoms): from 17 s (16 k-points) to 55 s (108 k-points) on 16 vCPUs (AMD EPYC), summing to 2.4 min.", "r²SCAN single point, 2 runs (7 atoms): 7 s (128 k-points) and 22 s (864 k-points) on 4 vCPUs (AMD EPYC).", "Together these used 67 vCPU-minutes.", "Its runs, timed or not, include those on the perfect crystal, but not any shared ones behind its element's energy."]}}